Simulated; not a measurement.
{"material": "amorphous P₀.₅Sc₀.₅O₁.₇₁N₀.₁₉ on 4H-SiC", "family": "amorphous insulators on GaN and silicon carbide", "design": {"channel": "4H-SiC", "host": "P", "guest": "Sc", "share": 0.5, "nitrogen": 0.1}, "what": "one cell of amorphous P₀.₅Sc₀.₅O₁.₇₁N₀.₁₉", "formula": "Sc19N8O64P19", "method": "Quenched from the melt with the learned potential PET-MAD, which also gave the vibrations, and relaxed with its cell in r²SCAN (our DFT code). The gap with vibrations is from one snapshot, so its difference from the gap at rest is noisy. A gap is at Γ. It passes over one filled level for every 20 anions, and up to as many empty ones that are spread over fewer than ten atoms. The optical permittivity is from r²SCAN in VASP.", "check_against_measurements": {"summary": "Barriers for holes were compared with 18 photoemission values from three groups, mostly of simple oxides on GaN. A change of insulator within one group's values was 0.63 eV off, against 1.03 eV for predicting no change, but among the metal oxides alone it was hardly better than predicting no change. Barriers for electrons failed the same check (1.6 eV off, no better than no change), and oxynitrides, the interface's own dipole and the other properties are unchecked.", "properties": {"barrier for holes": {"bar": "missed, with an error in a change of 0.63 eV, where 0.5 was allowed and predicting no change gives 1.03", "least_change_taken_as_resolved": "0.65 eV"}}, "failed": {"barrier for electrons": "an error in a change of 1.63 eV, against a bar of 0.50 and 1.60 for predicting no change"}}, "known_limit": "Against 12 measured cases on GaN and SiC, ten of this method's conduction edges were within about 0.8 eV, as often high as low. MgO's was about 3 eV too low, and that of an oxide of Al and Ti 1.5 eV too high. So a change in the barrier for electrons between insulators was no better than predicting none.", "caveats": ["By our own rule, a cell is partly crystallised if its cations' strongest Bragg peak is over half a perfect crystal's. Glassy ones have 0.15 to 0.4 of it, and some lie between.", "The hybrid's gaps of these glasses can miss those of real films by about 2 eV either way. Silica's is 9.9 eV against a measured 8.9 (Afanas'ev and Stesmans, 2000), and MgO's barriers on GaN are 2.3 eV for holes and 0.1 for electrons, against a measured 1.2 and 2.8 (Supardan and colleagues, 2019)."], "quench_ps": 14.4, "partly_crystallised": false, "density_g_cm3": 2.751, "optical_permittivity_zz": 2.915, "gap_ev": {"r2scan": 4.606, "hse06": 5.867, "dielectric_dependent_pbe0": 7.588, "dielectric_dependent_pbe0_with_vibrations": 7.013}, "cations": {"P": {"anions_around": 4.0, "median_bond_angstrom": 1.559}, "Sc": {"anions_around": 5.842, "median_bond_angstrom": 2.137}}, "largest_force_left_ev_angstrom": 0.036, "structure_from_learned_potential": {"lattice_angstrom": [[11.602, 0.0, 0.0], [0.0, 11.602, 0.0], [0.0, 0.0, 11.602]], "sites_fractional": [["O", 0.6453, 0.3149, 0.8423], ["Sc", 0.3458, 0.4982, 0.7529], ["O", 0.5041, 0.9175, 0.2774], ["N", 0.0366, 0.5781, 0.5282], ["O", 0.2154, 0.2748, 0.2896], ["Sc", 0.5699, 0.3257, 0.4329], ["Sc", 0.1107, 0.1683, 0.1893], ["Sc", 0.0406, 0.1715, 0.4995], ["Sc", 0.2474, 0.3577, 0.474], ["O", 0.8702, 0.5178, 0.7776], ["P", 0.9446, 0.6047, 0.8366], ["O", 0.3729, 0.1288, 0.2472], ["N", 0.016, 0.3532, 0.9708], ["O", 0.3175, 0.6179, 0.8628], ["O", 0.6015, 0.0313, 0.6354], ["O", 0.5501, 0.0871, 0.4342], ["P", 0.5794, 0.4245, 0.8901], ["O", 0.5132, 0.0286, 0.0748], ["O", 0.3786, 0.7425, 0.2905], ["O", 0.0582, 0.9615, 0.5141], ["P", 0.4455, 0.821, 0.2107], ["P", 0.35, 0.2608, 0.2751], ["P", 0.796, 0.9854, 0.1241], ["O", 0.73, 0.8623, 0.1139], ["O", 0.9275, 0.168, 0.8535], ["O", 0.1589, 0.868, 0.7651], ["O", 0.9218, 0.964, 0.1493], ["P", 0.1657, 0.9259, 0.8856], ["N", 0.896, 0.5005, 0.1016], ["O", 0.8726, 0.7891, 0.5536], ["O", 0.1309, 0.8244, 0.9696], ["P", 0.9823, 0.4573, 0.503], ["O", 0.812, 0.307, 0.0408], ["O", 0.6314, 0.318, 0.5968], ["O", 0.4093, 0.1622, 0.6442], ["Sc", 0.5878, 0.1892, 0.7031], ["N", 0.2195, 0.1755, 0.5398], ["P", 0.5656, 0.9821, 0.5212], ["N", 0.6683, 0.598, 0.5695], ["O", 0.7798, 0.0379, 0.0071], ["P", 0.8891, 0.1095, 0.7381], ["O", 0.1984, 0.7342, 0.5194], ["O", 0.4382, 0.9369, 0.5258], ["O", 0.199, 0.2078, 0.0424], ["Sc", 0.1059, 0.2003, 0.8911], ["Sc", 0.988, 0.8509, 0.6459], ["P", 0.1692, 0.6065, 0.5459], ["P", 0.5279, 0.1285, 0.9894], ["N", 0.3964, 0.2805, 0.4033], ["O", 0.7608, 0.1446, 0.7421], ["O", 0.4075, 0.1807, 0.9806], ["Sc", 0.3192, 0.0282, 0.0703], ["O", 0.6023, 0.4431, 0.0187], ["P", 0.2847, 0.2123, 0.657], ["Sc", 0.568, 0.0847, 0.2489], ["O", 0.3707, 0.8598, 0.1127], ["O", 0.9595, 0.4485, 0.3644], ["O", 0.2481, 0.5294, 0.4719], ["O", 0.1963, 0.466, 0.0546], ["O", 0.5553, 0.7443, 0.1585], ["O", 0.9066, 0.9803, 0.7313], ["O", 0.7785, 0.3721, 0.2838], ["O", 0.9152, 0.2361, 0.3906], ["Sc", 0.179, 0.6927, 0.8288], ["P", 0.9024, 0.3362, 0.3083], ["O", 0.2966, 0.3466, 0.6488], ["N", 0.0641, 0.5639, 0.8975], ["O", 0.4591, 0.5281, 0.6284], ["O", 0.5927, 0.2539, 0.2741], ["O", 0.7409, 0.6521, 0.1095], ["Sc", 0.0634, 0.8648, 0.1389], ["O", 0.6482, 0.8932, 0.4783], ["P", 0.1175, 0.4479, 0.9505], ["Sc", 0.7337, 0.7432, 0.486], ["O", 0.9527, 0.17, 0.6416], ["O", 0.2246, 0.1741, 0.7662], ["Sc", 0.6659, 0.3452, 0.1494], ["O", 0.951, 0.7172, 0.1303], ["O", 0.2033, 0.5894, 0.6753], ["O", 0.0831, 0.0261, 0.9011], ["O", 0.3889, 0.3369, 0.1748], ["Sc", 0.3509, 0.7927, 0.4542], ["O", 0.7237, 0.7458, 0.303], ["O", 0.2884, 0.9653, 0.9136], ["P", 0.6881, 0.7536, 0.1811], ["O", 0.4833, 0.6945, 0.4958], ["Sc", 0.7543, 0.1869, 0.9199], ["O", 0.2512, 0.9514, 0.4103], ["O", 0.6187, 0.5196, 0.8112], ["O", 0.5808, 0.1007, 0.8733], ["O", 0.7363, 0.0484, 0.2211], ["O", 0.6163, 0.2082, 0.0499], ["Sc", 0.7294, 0.467, 0.6687], ["P", 0.8759, 0.6285, 0.0739], ["Sc", 0.3211, 0.341, 0.0114], ["P", 0.1175, 0.9558, 0.395], ["O", 0.5336, 0.4918, 0.4284], ["P", 0.5364, 0.5776, 0.5325], ["O", 0.0803, 0.859, 0.3156], ["O", 0.8665, 0.6575, 0.9403], ["O", 0.087, 0.0782, 0.3466], ["O", 0.4461, 0.3993, 0.8788], ["O", 0.869, 0.4305, 0.5603], ["O", 0.0705, 0.3549, 0.518], ["P", 0.9267, 0.371, 0.0741], ["O", 0.1637, 0.0057, 0.1418], ["N", 0.9721, 0.304, 0.1903], ["Sc", 0.3583, 0.0938, 0.4609], ["O", 0.9851, 0.7093, 0.7675], ["O", 0.1995, 0.3799, 0.8657]]}, "structure_after_r2scan": {"lattice_angstrom": [[11.573, -0.079, 0.086], [-0.079, 11.494, -0.076], [0.086, -0.076, 11.702]], "sites_fractional": [["O", 0.6447, 0.3127, 0.8447], ["Sc", 0.3434, 0.4978, 0.7585], ["O", 0.4991, 0.9194, 0.2775], ["N", 0.039, 0.5804, 0.5285], ["O", 0.2135, 0.2732, 0.2926], ["Sc", 0.5694, 0.3197, 0.436], ["Sc", 0.108, 0.1666, 0.1905], ["Sc", 0.0397, 0.1705, 0.4952], ["Sc", 0.2498, 0.3587, 0.4766], ["O", 0.8745, 0.5104, 0.7776], ["P", 0.9456, 0.6017, 0.8366], ["O", 0.3714, 0.1284, 0.2426], ["N", 0.0183, 0.3538, 0.97], ["O", 0.3147, 0.6221, 0.8639], ["O", 0.6027, 0.0335, 0.6299], ["O", 0.5507, 0.0939, 0.4323], ["P", 0.5816, 0.4249, 0.8919], ["O", 0.5124, 0.0254, 0.0737], ["O", 0.3805, 0.7372, 0.2921], ["O", 0.0565, 0.9557, 0.5114], ["P", 0.4425, 0.8196, 0.2111], ["P", 0.3481, 0.2602, 0.2751], ["P", 0.7989, 0.9889, 0.1254], ["O", 0.7343, 0.8627, 0.1179], ["O", 0.9297, 0.172, 0.8461], ["O", 0.1564, 0.8728, 0.7672], ["O", 0.9245, 0.9716, 0.1537], ["P", 0.1622, 0.929, 0.8878], ["N", 0.8946, 0.5011, 0.1002], ["O", 0.8647, 0.7887, 0.5553], ["O", 0.1277, 0.8253, 0.9692], ["P", 0.9837, 0.4583, 0.5004], ["O", 0.8141, 0.3034, 0.0416], ["O", 0.6308, 0.3167, 0.6001], ["O", 0.4083, 0.1629, 0.6433], ["Sc", 0.5864, 0.1882, 0.7059], ["N", 0.2182, 0.174, 0.5413], ["P", 0.5676, 0.987, 0.5152], ["N", 0.6696, 0.595, 0.571], ["O", 0.7858, 0.0373, 0.0077], ["P", 0.8888, 0.1092, 0.7341], ["O", 0.2021, 0.737, 0.5265], ["O", 0.44, 0.9389, 0.5213], ["O", 0.1991, 0.2103, 0.0452], ["Sc", 0.1067, 0.2018, 0.8926], ["Sc", 0.9856, 0.846, 0.643], ["P", 0.1718, 0.6077, 0.5496], ["P", 0.5288, 0.1262, 0.9902], ["N", 0.3948, 0.2774, 0.4021], ["O", 0.7597, 0.1405, 0.7442], ["O", 0.4097, 0.1807, 0.9836], ["Sc", 0.3195, 0.0269, 0.072], ["O", 0.6042, 0.4425, 0.0198], ["P", 0.2835, 0.2118, 0.6571], ["Sc", 0.5654, 0.0867, 0.2454], ["O", 0.3654, 0.8562, 0.1167], ["O", 0.9632, 0.4498, 0.3631], ["O", 0.2525, 0.5318, 0.4748], ["O", 0.1969, 0.4716, 0.0539], ["O", 0.5538, 0.7465, 0.1559], ["O", 0.9094, 0.9798, 0.7292], ["O", 0.7813, 0.3709, 0.2834], ["O", 0.9198, 0.2343, 0.3836], ["Sc", 0.1782, 0.6968, 0.8279], ["P", 0.9053, 0.3366, 0.3052], ["O", 0.296, 0.3473, 0.6494], ["N", 0.0651, 0.565, 0.8972], ["O", 0.4584, 0.5333, 0.6354], ["O", 0.5904, 0.2574, 0.2726], ["O", 0.7366, 0.6508, 0.1064], ["Sc", 0.0616, 0.8635, 0.139], ["O", 0.6509, 0.9005, 0.4676], ["P", 0.1199, 0.4509, 0.9508], ["Sc", 0.7264, 0.7437, 0.4851], ["O", 0.9458, 0.1695, 0.6334], ["O", 0.2238, 0.1734, 0.7662], ["Sc", 0.6678, 0.3468, 0.1495], ["O", 0.945, 0.721, 0.1265], ["O", 0.2027, 0.5888, 0.6772], ["O", 0.0792, 0.0283, 0.908], ["O", 0.3867, 0.3393, 0.1775], ["Sc", 0.3556, 0.7903, 0.4545], ["O", 0.7179, 0.7415, 0.3017], ["O", 0.2855, 0.9687, 0.9151], ["P", 0.6862, 0.7533, 0.1806], ["O", 0.4911, 0.6957, 0.4978], ["Sc", 0.7555, 0.184, 0.9193], ["O", 0.2519, 0.9469, 0.4093], ["O", 0.6243, 0.5199, 0.8141], ["O", 0.5814, 0.0962, 0.8746], ["O", 0.7347, 0.0543, 0.2189], ["O", 0.6185, 0.2062, 0.0504], ["Sc", 0.7309, 0.4657, 0.6686], ["P", 0.8717, 0.6285, 0.0709], ["Sc", 0.3217, 0.3429, 0.0161], ["P", 0.1182, 0.9505, 0.3939], ["O", 0.5299, 0.4864, 0.4366], ["P", 0.5368, 0.5762, 0.5376], ["O", 0.0808, 0.8537, 0.3133], ["O", 0.8644, 0.6544, 0.9385], ["O", 0.0905, 0.074, 0.3471], ["O", 0.4474, 0.4022, 0.8812], ["O", 0.8691, 0.4304, 0.5562], ["O", 0.0712, 0.3556, 0.5145], ["P", 0.9281, 0.3711, 0.0728], ["O", 0.1633, 0.0054, 0.142], ["N", 0.975, 0.3063, 0.1868], ["Sc", 0.3563, 0.0924, 0.4594], ["O", 0.9846, 0.707, 0.7668], ["O", 0.2038, 0.3826, 0.867]]}, "run_times": ["r²SCAN and HSE06 on the channel's crystal in our DFT code (8 atoms): 8 s on 16 vCPUs (Intel Xeon).", "melt, quench and vibrations of the glass with PET-MAD, 6 runs (110 atoms): 1,606 to 2,238 s each on 4 vCPUs (AMD EPYC).", "r²SCAN relaxation of the glass in our DFT code, 6 runs (110 atoms): 210 to 949 s each on 16 vCPUs (AMD EPYC).", "levels of the glass in our DFT code, once with HSE06 and twice with dielectric-dependent PBE0, 6 runs (110 atoms): 282 to 519 s each on 16 vCPUs (AMD EPYC, Intel Xeon).", "melt and quench of the insulator on the channel with PET-MAD, 10 runs (284 atoms): 813 to 2,156 s each on 16 vCPUs (AMD EPYC, Intel Xeon).", "r²SCAN relaxation of the stack in our DFT code, 10 runs (380 atoms): 261 to 883 s each on 16 vCPUs (AMD EPYC, Intel Xeon)."]}